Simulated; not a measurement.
{"material": "amorphous Sb₉Te₅₄Se₃₇", "nominal_atomic_percent": {"Sb": 9.0, "Se": 37.0, "Te": 54.0}, "how_its_cells_were_made": "A learned potential (a NEP) cooled 6 melts of about 99 atoms (starting temperature 1200 K) at 0.7 K/ps, under 0.3 GPa, and another, PET-MAD, annealed them. VASP, in r²SCAN+rVV10 without spin, then relaxed each glass's atoms and volume at 0 K. The melts were cooled under a load, which was chosen to bring six trial glasses near their measured densities. So fast a quench leaves more disorder than a real glass has, and the composition may really crystallise or unmix.", "cell": "Number 2 of 6. One cell's values scatter about the glass's.", "atoms_in_the_cell": {"Sb": 10, "Se": 37, "Te": 55}, "structure": {"method": "A learned potential's quench, last relaxed in r²SCAN+rVV10 by our DFT code.", "cubic_cell_side_angstrom": 15.087, "positions_angstrom": {"Sb": [[6.4, 10.78, 5.5], [5.95, 10.98, 14.44], [1.96, 9.74, 7.26], [2.6, 14.88, 10.61], [9.81, 9.98, 14.17], [5.5, 2.19, 8.73], [9.2, 8.96, 10.31], [2.92, 6.88, 1.24], [4.21, 6.4, 6.68], [0.96, 6.68, 5.38]], "Se": [[0.26, 2.27, 2.77], [6.7, 6.87, 7.28], [2.6, 8.99, 14.89], [10.15, 7.34, 8.54], [10.26, 0.71, 2.58], [10.34, 6.3, 5.08], [1.92, 14.37, 6.54], [4.09, 8.32, 4.92], [10.45, 8.17, 0.94], [5.31, 4.83, 4.15], [3.29, 5.29, 14.25], [8.24, 12.67, 5.67], [5.18, 15.07, 10.17], [2.23, 2.37, 10.47], [7.95, 10.79, 1.02], [8.88, 6.74, 11.92], [15.0, 11.97, 4.36], [6.65, 9.16, 9.48], [14.76, 8.43, 6.83], [14.23, 3.51, 14.75], [11.86, 8.83, 12.3], [2.86, 14.83, 13.28], [14.63, 13.85, 12.26], [9.99, 2.11, 6.0], [5.77, 7.51, 1.28], [4.82, 11.78, 7.38], [11.98, 12.52, 3.5], [10.65, 13.64, 10.55], [7.9, 11.63, 12.34], [11.69, 9.3, 2.63], [12.53, 10.7, 9.16], [11.76, 0.88, 13.52], [5.43, 12.14, 3.53], [8.12, 7.97, 13.79], [2.08, 12.31, 5.12], [5.71, 13.55, 14.94], [6.66, 2.87, 1.83]], "Te": [[7.43, 4.46, 6.71], [10.79, 3.27, 13.39], [13.58, 11.27, 15.07], [7.3, 4.29, 12.47], [4.2, 7.07, 12.67], [5.18, 5.15, 10.95], [3.9, 1.98, 13.88], [2.17, 14.3, 2.51], [10.14, 9.14, 6.46], [2.67, 2.27, 7.95], [2.03, 11.98, 0.96], [10.17, 11.22, 8.33], [0.78, 11.34, 9.29], [4.13, 12.07, 11.69], [8.07, 13.65, 0.88], [1.05, 5.61, 9.05], [12.48, 7.11, 3.88], [11.94, 2.62, 2.3], [0.33, 8.21, 3.07], [0.86, 0.98, 0.64], [4.79, 0.69, 2.43], [6.26, 0.23, 6.84], [12.97, 7.47, 14.2], [0.2, 6.86, 12.68], [6.45, 1.45, 12.95], [14.84, 0.24, 5.71], [3.83, 2.15, 4.53], [7.72, 1.6, 4.94], [12.35, 4.59, 7.1], [6.32, 11.68, 9.57], [8.53, 1.93, 10.1], [2.22, 3.96, 3.07], [8.99, 14.63, 8.83], [12.17, 3.96, 11.09], [13.48, 0.86, 11.5], [9.77, 11.08, 4.17], [8.79, 4.93, 3.46], [3.26, 7.91, 9.0], [13.09, 14.15, 7.51], [9.43, 13.72, 12.82], [13.09, 11.46, 12.37], [10.47, 4.69, 1.28], [14.3, 7.39, 10.14], [12.07, 13.37, 1.12], [2.08, 10.33, 11.52], [4.19, 10.42, 1.88], [13.68, 11.46, 6.68], [9.27, 4.45, 8.94], [14.1, 4.59, 4.98], [6.33, 7.18, 3.69], [14.26, 3.37, 8.72], [15.07, 5.98, 1.31], [8.1, 1.5, 0.32], [14.78, 3.8, 12.41], [11.23, 0.05, 5.04]]}}, "density": {"method": "The volume that VASP's r²SCAN+rVV10 gave after the learned potential's quench.", "known_error": "It was about 4% under the measured density in 32 chalcogenide glasses and films.", "g_per_cm3": 5.4}, "thermal_conductivity": {"method": "Calculated by the harmonic theory of Allen and Feldman, in r²SCAN+rVV10 without spin, by our plane-wave PAW DFT code. That relaxed the cell's atoms again at its volume, to 0.003 eV/Å, and found its force constants by perturbation theory, at 300 eV and Γ. They were interpolated to 4×4×4 wavevectors. The long-ranged forces of the Born charges are left out in this cell, where the filled and empty levels at that k-point, which may be a defect's, lie within 0.5 eV, and the levels there are smeared by 0.05 eV. A mode's diffusivity sums its couplings to the others by the heat flux, and we gave that sum's delta function a Gaussian's standard deviation of 0.27 meV, which is four spacings of the lower half of the modes. The modes have Bose–Einstein statistics, and the structure is frozen at every temperature. Anharmonicity, the long free paths of sound waves, any electrons' heat and a film's interfaces are left out.", "known_error": "It usually reads low, and it failed its check on changes. For about 35 chalcogenide glasses and films at room temperature, it gave a median of about 0.75 of the measured value, and 0.6 to 1.15 for eight in ten. Most bulk selenides read about 0.7, as did Ge₂Sb₂Te₅, the best-measured film, while one laboratory's films and two Te-rich glasses mostly read high. It followed the changes among bulk Ge–Ga–Se glasses, but among like tellurides it did worse than assuming none. Other temperatures are unchecked, and many such glasses soften or crystallise below 600 K.", "at_300_k_w_per_m_k": 0.143, "along_x_y_and_z_at_300_k_w_per_m_k": [0.138, 0.147, 0.144], "by_temperature_w_per_m_k": {"100 K": 0.135, "150 K": 0.14, "200 K": 0.142, "250 K": 0.143, "300 K": 0.143, "400 K": 0.143, "500 K": 0.144, "600 K": 0.144}}, "run_times": ["r²SCAN+rVV10 relaxation, perturbation theory and Allen–Feldman sums in our DFT code (102 atoms): 3,261 s on 16 vCPUs (AMD EPYC)."]}